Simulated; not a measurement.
{"formula": "Hf3Co2", "space_group": "Immm", "property": "orbital make-up of the electronic states", "method": {"name": "r²SCAN, with Löwdin's projections of the states", "program": "our DFT code", "known_error": "In our tests on 61 crystals, our DFT code and VASP agreed within 0.05 eV on a centre and 1 point on a share nine times in ten, but another choice of orbitals often changes a share by 10 to 60% of itself, and typically moves a centre by 0.1 eV, or by 0.3 for an early metal's d and 0.7 for a metal's p."}, "notes": ["Our DFT code projects the states on free atoms' orbitals, made orthogonal by Löwdin's method, and our own script averages over energy, so counts and shares are approximate.", "A shell's centre is the mean energy of the middle 80% of its filled states, over all its element's atoms, and its marks are the means around their 10% and 90% points. Its count includes its share of the bonds, so a formally empty shell has one too.", "Energies are from the Fermi level, and states are counted down to −12 eV, or −17 for Hf 5d. A shell may have gaps between its marks, so its centre is a mean and needn't be a level. Weight in a distant band can pull a mark far out, and the centre too.", "Densities of states are of both spins, and are converged to about 5%, except beside narrow peaks and in dips. Those at the Fermi level are averaged over about 0.1 eV, so beside a steep edge they take in its tail.", "The rest of the states lies in shells that aren't named, such as most elements' outer s, or in no orbital, as between the atoms. Most metals' empty p shells aren't projected on, so their neighbours' counts and shares take in part of that weight.", "These states are calculated without spin–orbit coupling, which would split Hf 5d.", "The remaining notes are on the crystal's structure and ground state.", "r²SCAN puts the magnetic metals Cr, Fe and Co too low in energy beside many of their compounds, so one that has been made can seem unstable, most of all where that element is among its competing phases."], "structure": {"cell": {"a": 4.01, "b": 5.384, "c": 7.865}, "sites": [["Hf", "2a", 0, 0, 0], ["Hf", "4j", 0.5, 0, 0.2986], ["Co", "4h", 0, 0.2216, 0.5]], "relaxed_in": "r²SCAN", "starting_structure": "a calculated one from the Alexandria database"}, "values": {"filled_shells": {"Hf 5d": {"electrons_per_atom": 3.1, "centre_eV": -2.22, "lower_mark_eV": -4.1, "upper_mark_eV": -0.4}, "Co 3d": {"electrons_per_atom": 7.9, "centre_eV": -2.0, "lower_mark_eV": -3.2, "upper_mark_eV": -0.9}}, "states_at_the_fermi_level_per_eV_per_atom": 0.96, "mean_states_per_eV_per_atom_in_ranges_from_the_fermi_level": {"−1.5 to 0 eV": 1.12, "−0.3 to 0 eV": 0.91, "0 to 0.3 eV": 0.94, "0 to 1.5 eV": 1.02}, "shares_at_the_fermi_level_percent": {"Hf 5d": 56, "Co 3d": 32, "the rest": 12}, "states_at_the_fermi_level_per_eV_per_atom_of_its_element": {"Hf 5d": 0.9, "Co 3d": 0.76}}, "ground_state": {"method": "r²SCAN", "program": "our DFT code", "energy_above_hull_meV_per_atom": 171, "magnetic_order": "none"}, "notes_on_the_results": {"notes": ["Within 1.5 eV of the Fermi level the density of states, per eV and atom and averaged over about 0.1 eV, is highest (1.82) at −1.30 eV. It stays above half of that from −2.88 to −0.98 eV, which reaches beyond those 1.5 eV. Within 1.5 eV of the Fermi level it is lowest (0.75) at +0.45 eV."]}, "run_times": {"this_property": ["Our DFT code, r²SCAN single point with density of states (5 atoms, 11×11×11 k-mesh, 20×20×20 k-mesh for the density of states): 98 s on 16 vCPUs (Intel Xeon)."]}}